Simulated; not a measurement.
{"property": "core-level binding energies and their shifts (XPS)", "surface": "bare Ir(111)", "species": "W(CO)6 (hexacarbonyltungsten), adsorbed whole. 2 of its C are each bonded to 1 Ir of the surface; 2 of its O are each bonded to 1 Ir of the surface.", "structure_from": "r²SCAN+rVV10 in our DFT code relaxed it, after a search with a learned potential. It's the lowest structure found in which the adsorbate stays whole, but the search also met a lower product of a reaction. In that functional it lies at -2.04 eV from the clean slab and the free adsorbate.", "series": ["Core levels after adsorption of the metal carbonyls on bare Ir(111), changing the metal", "Core levels after adsorption of compounds of W on bare Ir(111), changing the ligands", "Core levels after adsorption of W(CO)6 on the close-packed faces of bare metals, changing the metal"], "slab": "The slab was cut from the bulk crystal, with 4 atomic layers. The lowest 2 are held at the bulk's places. Here its cell has 64 Ir, W, 6 C and 6 O in all, on 1.02 nm², which makes 0.98 of the added species per nm².", "definition": "A binding energy is the energy that takes one electron out of that atom's core shell, with the other electrons relaxed and the nuclei held, as in the main line of an X-ray photoelectron spectrum (XPS). It counts from the Fermi level. For a shift from a gas, the clean face's work function is added. A shift is this line less the other, so that a positive one is a higher binding energy. Its initial-state part is the change in the depth of the shell's Kohn–Sham level without a hole, and its final-state part is the rest, which is negative where the hole is better screened. Satellites, multiplets and vibrations are left out.", "method": "Plane-wave PAW DFT in VASP 6.6.1, in r²SCAN, RPBE and PBEsol, all on that one structure, with a cutoff of 450 eV, real-space projectors, Gaussian smearing of 0.15 eV, a shifted 3×3 mesh, and the Coulomb kernel cut off across the vacuum. The PAW files are Ir, W_sv_GW, C and O. Each energy is the difference of two self-consistent total energies, with and without the hole (ΔSCF). The hole is spherical and has no spin, and the rest of the core is frozen. The runs have no spin. The electron goes to the Fermi level. Our own classical correction, for a charge and its mirror image with the calculated dipole, takes out the repulsion of the hole's periodic images. Charges are Bader's, from critic2, and count the hole's own. They're only a rough guide to a shift, since a hole makes its atom's basin swell, and the border between two atoms of one element moves easily. So a species' gain of Bader electrons overstates what the hole draws from the slab, most of all where its atom is bonded to the surface. A bond here is a distance within about 0.4 Å of the sum of two covalent radii.", "scale": "The calculation gives only differences, so each functional is made to match one measured line of each element, which no shift depends on: W 4f7/2 at 31.4 eV from the Fermi level in tungsten (as given by the X-Ray Data Booklet); O 1s at 539.9 eV in H2O gas (as given by Ozaki et al., 2016); C 1s at 290.84 eV in CH4 gas (as given by Wang and Chong, 2025); Ir 4f7/2 at 60.8 eV from the Fermi level in iridium (as given by the X-Ray Data Booklet).", "known_errors": "Our lab check was on faces of metals, clean and with atoms or small molecules. r²SCAN missed 19 measured shifts of the substrate's own top atoms by 0.07 eV on average, or 20% of their mean size (RPBE by 0.06 eV and PBEsol by 0.06 eV), and by 0.1 at most, and had the right sign in 15 of the 15 of 0.2 eV or more. It missed 34 binding energies by 0.20 eV on average, or 0.05% (RPBE by 0.26 eV and PBEsol by 0.27 eV), and by 0.7 at most. In a change of those from one species or surface to another it missed by 0.29 eV, or 23% of the changes' mean size. That met our own marks. It had no case like this one, with such a species on this sort of substrate, so these values' errors may be larger. A transition metal's own line in a compound is less sure: r²SCAN missed 6 measured shifts of Ti, Cr, Fe and Co between gases by 0.45 eV on average, or 18% (HSE06 by 0.30 eV). The scale of W is set in a metallic crystal, and carries over to other materials less well. On such scales r²SCAN's binding energies of gases were off from measurements by -0.1 to +0.1 eV for Sn, -1.2 to -0.3 eV for Ti, -1.1 to -0.3 eV for Cr, +0.3 to +0.4 eV for Fe and +0.2 to +0.9 eV for Co (at most 0.3%), and no other element was tested. A distance between such a line and another element's has that error too, and shifts between like compounds should be surer. On the molecules by which we chose the PAW files, r²SCAN's shifts differed on average from those of all-electron PySCF, whose whole core relaxes, by 0.07 eV for W (1%; 4 molecules; 0.03 eV in the final-state part alone), 0.03 eV for O (2%; 8 molecules; 0.05 eV in the final-state part alone) and 0.05 eV for C (1%; 10 molecules; 0.03 eV in the final-state part alone). No all-electron calculation has tested the frozen core of Ir. In tests on Al, Cu or Ru, a line moved by 0.02 eV on average and 0.07 at most with the holes twice as far apart, at the same coverage (6 holes, in PBEsol); by 0.01 eV on average and 0.02 at most with a finer k-mesh (6 holes, in PBEsol); by 0.04 eV on average and 0.14 at most with a cutoff of 600 eV and exact projectors (6 holes, in r²SCAN). At the top of a tall species the holes' distance moved one by 0.11 eV. No thicker slab of a metal was tested. No shift of a surface species from a free molecule was checked against measurements, and such a one also has the error of the face's vacuum level. The lines are for this coverage, and include the field of the species in the other cells. In three PBEsol tests outside metals, a quarter of the coverage moved a line by 0.14 to 0.37 eV, or 14 to 27% of the species' change to the vacuum level. A line also depends on its structure: bonds 0.02 Å shorter moved one molecule's Hf 4f by 0.22 eV.", "substrate": {"about": "Its own lines are of a hole in a supercell of 64 atoms of the bulk crystal, at the slab's calculated lattice. The scales' crystals have lattices of their own, so even a pure metal's line can differ a little from the one that sets its scale.", "binding_energy_eV": {"Ir 4f7/2": {"r²SCAN": 60.81, "RPBE": 60.81, "PBEsol": 60.81}}, "clean_face's_work_function_eV": {"r²SCAN": 5.56, "RPBE": 5.35, "PBEsol": 5.64}, "work_function_with_the_species_in_r²SCAN_eV": 5.35}, "lines": [{"line": "W 4f7/2", "atom": "W1", "which_is": "W in W(CO)6, bonded to 6 C", "atoms_like_it_with_itself": 1, "bond_lengths_ang": {"C": [2.01, 2.01, 2.07, 2.07, 2.17, 2.18]}, "height_over_the_clean_face's_outermost_heavy_atom_ang": 2.8, "binding_energy_eV": {"r²SCAN": 31.36, "RPBE": 31.37, "PBEsol": null}, "why_null": {"PBEsol": "Its electrons didn't reach self-consistency."}, "in_r²SCAN": {"bader_charge_without_and_with_the_hole_e": [1.6, 1.29], "species'_gain_of_bader_electrons_with_the_hole": 0.87, "correction_for_the_hole's_images_already_included_eV": -0.02}}, {"line": "O 1s", "atom": "O2", "which_is": "O in W(CO)6, bonded to C, and to Ir of the surface", "atoms_like_it_with_itself": 2, "bond_lengths_ang": {"C": [1.22], "surface Ir": [2.22]}, "height_over_the_clean_face's_outermost_heavy_atom_ang": 2.2, "binding_energy_eV": {"r²SCAN": 531.25, "RPBE": 531.24, "PBEsol": null}, "why_null": {"PBEsol": "Its electrons didn't reach self-consistency."}, "in_r²SCAN": {"bader_charge_without_and_with_the_hole_e": [-1.12, -0.75], "species'_gain_of_bader_electrons_with_the_hole": 0.84, "correction_for_the_hole's_images_already_included_eV": 0.0}}, {"line": "C 1s", "atom": "C3", "which_is": "C in W(CO)6, bonded to O and W, and to Ir of the surface", "atoms_like_it_with_itself": 2, "bond_lengths_ang": {"O": [1.22], "W": [2.18], "surface Ir": [1.94]}, "height_over_the_clean_face's_outermost_heavy_atom_ang": 1.9, "binding_energy_eV": {"r²SCAN": 285.43, "RPBE": 285.36, "PBEsol": null}, "why_null": {"PBEsol": "Its electrons didn't reach self-consistency."}, "in_r²SCAN": {"bader_charge_without_and_with_the_hole_e": [0.57, -0.12], "species'_gain_of_bader_electrons_with_the_hole": 1.08, "correction_for_the_hole's_images_already_included_eV": 0.0}}, {"line": "O 1s", "atom": "O4", "which_is": "O in W(CO)6, bonded to C", "atoms_like_it_with_itself": 4, "bond_lengths_ang": {"C": [1.14]}, "height_over_the_clean_face's_outermost_heavy_atom_ang": 3.4, "binding_energy_eV": {"r²SCAN": 532.38, "RPBE": 532.31, "PBEsol": null}, "why_null": {"PBEsol": "Its electrons didn't reach self-consistency."}, "in_r²SCAN": {"bader_charge_without_and_with_the_hole_e": [-1.13, -0.72], "species'_gain_of_bader_electrons_with_the_hole": 0.79, "range_of_the_like_atoms'_initial-state_shifts_from_this_one_eV": [-0.03, 0.13], "correction_for_the_hole's_images_already_included_eV": -0.02}}, {"line": "C 1s", "atom": "C5", "which_is": "C in W(CO)6, bonded to O and W", "atoms_like_it_with_itself": 4, "bond_lengths_ang": {"O": [1.14], "W": [2.07]}, "height_over_the_clean_face's_outermost_heavy_atom_ang": 3.0, "binding_energy_eV": {"r²SCAN": 285.95, "RPBE": 285.78, "PBEsol": null}, "why_null": {"PBEsol": "Its electrons didn't reach self-consistency."}, "in_r²SCAN": {"bader_charge_without_and_with_the_hole_e": [0.87, 0.24], "species'_gain_of_bader_electrons_with_the_hole": 0.88, "range_of_the_like_atoms'_initial-state_shifts_from_this_one_eV": [0.0, 0.17], "correction_for_the_hole's_images_already_included_eV": -0.01}}, {"line": "Ir 4f7/2", "atom": "Ir6", "which_is": "surface Ir bonded to 9 Ir, and to C of the species", "atoms_like_it_with_itself": 2, "bond_lengths_ang": {"Ir": "2.73 to 2.83", "species C": [1.95]}, "height_over_the_clean_face's_outermost_heavy_atom_ang": 0.2, "binding_energy_eV": {"r²SCAN": 60.66, "RPBE": 60.65, "PBEsol": null}, "why_null": {"PBEsol": "Its electrons didn't reach self-consistency."}, "shifts": [{"from": "the substrate's own line", "eV": {"r²SCAN": -0.15, "RPBE": -0.16}, "initial-state_part_in_r²SCAN_eV": -0.34, "final-state_part_in_r²SCAN_eV": 0.19}], "in_r²SCAN": {"bader_charge_without_and_with_the_hole_e": [-0.06, -0.2], "correction_for_the_hole's_images_already_included_eV": 0.0}}, {"line": "Ir 4f7/2", "atom": "Ir7", "which_is": "surface Ir bonded to 9 Ir, and to O of the species", "atoms_like_it_with_itself": 2, "bond_lengths_ang": {"Ir": "2.64 to 2.80", "species O": [2.22]}, "height_over_the_clean_face's_outermost_heavy_atom_ang": 0.0, "binding_energy_eV": {"r²SCAN": 60.58, "RPBE": 60.58, "PBEsol": null}, "why_null": {"PBEsol": "Its electrons didn't reach self-consistency."}, "shifts": [{"from": "the substrate's own line", "eV": {"r²SCAN": -0.23, "RPBE": -0.23}, "initial-state_part_in_r²SCAN_eV": -0.24, "final-state_part_in_r²SCAN_eV": 0.01}], "in_r²SCAN": {"bader_charge_without_and_with_the_hole_e": [0.14, -0.03], "correction_for_the_hole's_images_already_included_eV": 0.0}}], "agreement_of_the_functionals": {"shifts_whose_sign_they_agree_on": 2, "shifts_whose_sign_they_disagree_on": 0, "their_mean_span": "0.00 eV, or 2% of the shifts' mean size"}, "clean_face's_top_atoms'_binding_energies_in_r²SCAN_eV": ["Ir bonded to 9 Ir, 0.0 Å deep: 60.34", "Ir bonded to 12 Ir, 2.2 Å deep: 60.96"], "structure": {"about": "In Å, with z along the outward normal. The atoms with lines are numbered, and the rest of the species and the slab's nearest atoms follow.", "cell_ang": [[10.844, 0.0, 0.0], [-5.422, 9.391, 0.0], [0.0, 0.0, 22.0]], "atoms": ["W1 0.00 0.00 0.00", "O2 -2.55 -1.77 -0.66", "C3 -1.77 -0.86 -0.92", "O4 -0.85 3.02 0.58", "C5 0.53 -1.99 0.17", "Ir6 1.36 0.07 -2.64", "Ir7 -2.76 -2.34 -2.80", "C -1.28 -0.22 1.54", "O -2.01 -0.31 2.41", "O 0.81 -3.05 0.50", "C -0.56 1.98 0.24", "C 1.35 0.15 1.48", "O 2.11 0.21 2.33", "C 1.71 0.96 -0.94", "O 2.48 1.87 -0.67", "Ir -1.43 0.04 -2.61", "Ir 2.74 2.43 -2.80", "Ir -2.72 -3.84 -4.97", "Ir -4.10 -4.64 -2.83", "Ir -4.06 -1.52 -4.99", "Ir -5.45 -2.31 -2.83", "Ir -1.35 -4.64 -2.83", "Ir -1.35 -1.50 -4.98", "Ir 4.09 0.03 -2.85", "Ir 2.72 -2.30 -2.83", "Ir 0.04 -2.33 -2.82", "Ir -0.08 2.42 -2.82", "Ir -4.13 0.08 -2.84", "Ir 2.69 0.82 -4.98", "Ir 0.00 0.83 -4.99", "Ir 1.35 -1.50 -5.00"]}, "run_times": ["the ground state of a slab in VASP, in PBEsol and then RPBE and then r²SCAN (77 atoms): 4,888 s on 16 vCPUs (AMD EPYC).", "a core hole of a slab in VASP, in PBEsol and then RPBE and then r²SCAN, 7 runs (77 atoms): 2,474 to 4,591 s each on 16 vCPUs (AMD EPYC)."]}